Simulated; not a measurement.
{"formula": "Li2SrSiO4", "space_group": "P3_121", "property": "relaxed structure and formation energy", "method": {"name": "r²SCAN", "program": "dft", "known_error": "On oxides and halides in our tests, it missed measured formation enthalpies by 0.07 eV per atom and volumes by 1% on average. Its competing phases and elements may have used any of our builds. Put on one zero, their energies agreed within 0.13 meV per atom in nine of ten, but about one magnetic run in fifty ended in another state."}, "notes": ["A learned potential took the relaxation's first steps, and DFT finished it. No distortion of lower symmetry was looked for, except any that an order of spins or orbitals brings, so the crystal may be unstable against one.", "The hull is built from a list of measured and predicted phases of these elements, in the same method. Most of those were relaxed by a learned potential and then loosely by DFT, which in a few left the potential's cell as it was.", "A label such as O1 counts that element's sites, in the structure's order.", "The formation energy is relative to bcc Li, fcc Sr (ferromagnetic in r²SCAN, unlike the real metal; the moments lower that metal by about 8 meV per Sr atom), diamond Si and O₂ molecules.", "Our list of phases has no other structure of this formula, so none was compared.", "The gap in r²SCAN is typically 20 to 30% too narrow, by our tests."], "values": {"formation_energy_eV_per_atom": -2.897, "energy_above_hull_meV_per_atom": 0, "cohesive_energy_eV_per_atom": 5.52, "band_gap_eV": 5.38, "gap_is_direct": false, "least_direct_gap_eV": 5.58, "density_g_per_cm3": 3.56, "volume_Å3_per_atom": 11.28, "magnetic_order": "none", "dimensions_of_bonding": 3, "is_polar": false, "nearest_neighbours_Å": {"Si–O": 1.64, "Li–O": 1.94, "Sr–O": 2.55}, "neighbours": {"Li": "4 O at 1.94 to 2.01 Å [LiO₄, with angles of 97 to 132°]", "Sr": "8 O (2 at 2.55, 4 at 2.64 and 2 at 2.66 Å)", "Si": "4 O (2 at 1.64 and 2 at 1.65 Å) [SiO₄ tetrahedron, angles 107 to 113°]", "O1": "1 Si at 1.64 Å, 2 Li at 1.95 and 1.99 Å and 2 Sr at 2.64 and 2.66 Å", "O2": "1 Si at 1.65 Å, 2 Li at 1.94 and 2.01 Å and 2 Sr at 2.55 and 2.64 Å"}, "shortest_distances_of_other_pairs_Å": {"Li–Sr": 2.8, "Li–Si": 2.99, "Sr–Si": 3.27, "Li–Li": 3.41}, "lowest_mixture_of_other_formulas": [{"formula": "Li4SiO4", "space_group": "P-1", "share_of_atoms": 0.562, "formation_energy_eV_per_atom": -2.551, "structure_is_from": "the Materials Project"}, {"formula": "Sr2SiO4", "space_group": "P2_1/c", "share_of_atoms": 0.438, "formation_energy_eV_per_atom": -3.296, "structure_is_from": "the Materials Project"}], "energy_above_that_mixture_meV_per_atom": -20}, "structure": {"cell": {"a": 5.014, "c": 12.435}, "sites": [["Li", "6c", 0.0724, 0.4093, 0.4208], ["Sr", "3a", 0.4178, 0, "1/3"], ["Si", "3b", 0.2778, 0, "5/6"], ["O", "6c", 0.0352, 0.4856, 0.0602], ["O", "6c", 0.0679, 0.7612, 0.4963]], "relaxed_in": "r²SCAN", "before_relaxation": {"source": "a calculated one from the Materials Project", "space_group": "P3_121", "cell": {"a": 5.081, "c": 12.581}, "sites": [["Li", "6c", 0.0721, 0.408, 0.4213], ["Sr", "3a", 0.4193, 0, "1/3"], ["Si", "3b", 0.2773, 0, "5/6"], ["O", "6c", 0.0358, 0.4852, 0.0603], ["O", "6c", 0.0666, 0.761, 0.496]]}}, "measured": ["The measured first step of the 4f–5d absorption, at the band's low-energy edge, of dilute Eu²⁺ in this crystal is 2.43 eV (assessed by Dorenbos, Journal of Materials Chemistry C, 2023).", "The measured Stokes shift of dilute Eu²⁺ in this crystal is 0.26 eV (assessed by Dorenbos, Journal of Materials Chemistry C, 2023).", "The measured 5d–4f emission of dilute Eu²⁺ in this crystal is 2.17 eV, from absorption less the Stokes shift (assessed by Dorenbos, Journal of Materials Chemistry C, 2023)."], "notes_on_the_results": {"notes": ["Through its 4 O, Li shares a face with 1 Sr, edges with 2 Sr, and corners with 4 Li (Li–O–Li 120 to 124°), 1 Sr and 4 Si. Through its 8 O, Sr shares faces with 2 Li, edges with 4 Li and 2 Si, and corners with 2 Li, 8 Sr and 4 Si. Through its 4 O, Si shares edges with 2 Sr, and corners with 8 Li and 4 Sr.", "The relaxed crystal is itself among the listed phases, one from the Materials Project, and the Materials Project or the COD lists a sample in its space group.", "No moments survive from a start with parallel spins.", "The band gap is indirect, from M to Γ. The least direct gap lies at a point near k = (0, 0, 0.11). Here k is in the reciprocal axes of the conventional cell."]}, "run_times": {"relaxation_and_ground_state": ["The learned potential PET-MAD, first guess at the structure, which DFT may not use (24 atoms): 16 s on 4 vCPUs (Intel Xeon).", "r²SCAN single point, 2 runs (24 atoms): 18 s (50 k-points, spin-polarised) and 18 s (144 k-points) on 4 vCPUs (AMD EPYC).", "r²SCAN relaxation (24 atoms, 50 k-points, 5 steps): 11 s on 16 vCPUs (AMD EPYC).", "r²SCAN single point with band energies (24 atoms, 50 k-points, bands at 51 k-points): 24 s on 16 vCPUs (Intel Xeon).", "r²SCAN single point with band energies, 2 runs (24 atoms, 50 k-points): 16 s (bands at 11 k-points) and 21 s (bands at 25 k-points) on 4 vCPUs (AMD EPYC).", "Together these used 15 vCPU-minutes."]}}